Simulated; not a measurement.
{"formula": "C7H14INaO6", "space_group": "C222_1", "property": "relaxed structure and formation energy", "method": {"name": "r²SCAN+rVV10", "program": "dft", "known_error": "On molecular and organic crystals with hydrogen in our tests, none with a Hubbard U, it put 14 formation energies 0.1 eV per atom below their measured enthalpies, and made volumes 5% too small, on average. Its competing phases and elements may have used one too. Put on one zero, their energies agreed within 0.13 meV per atom in nine of ten, but about one magnetic run in fifty ended in another state."}, "notes": ["The values with spin–orbit coupling rest on a further run, with no atom moved. All the others leave it out.", "The hull is built from a list of measured and predicted phases of these elements, in the same method. Most of those were relaxed by a learned potential and then loosely by DFT, which in a few left the potential's cell as it was.", "The formation energy leaves out zero-point energy, which matters with so much hydrogen.", "An organic compound can lie far above the hull and still keep, since its bonds change only over high barriers.", "The groups are judged by their atoms' distances, and leave out bonds to metals.", "A label such as H1 counts that element's sites, in the structure's order.", "Our list of phases has no other structure of this formula, so none was compared.", "The gap in r²SCAN+rVV10 is typically 20 to 30% too narrow, by our tests.", "With spin–orbit coupling a gap in r²SCAN+rVV10 is usually too narrow, so it needn't be nearer the real one than the gap without."], "structure": {"cell": {"a": 6.847, "b": 11.26, "c": 15.3}, "sites": [["Na", "4b", 0, 0.2142, 0.25], ["H", "8c", -0.0127, 0.0351, 0.1209], ["H", "8c", 0.0298, 0.1918, 0.6298], ["H", "8c", 0.0421, 0.3878, 0.1011], ["H", "8c", 0.0582, 0.3921, 0.6968], ["H", "8c", 0.2214, 0.0528, 0.7408], ["H", "8c", 0.2308, 0.2566, 0.4436], ["H", "8c", 0.2405, 0.0862, 0.9465], ["C", "4b", 0, 0.6626, 0.25], ["C", "8c", 0.0885, 0.0594, 0.7806], ["C", "8c", 0.1078, 0.1719, 0.8365], ["C", "8c", 0.2316, 0.3376, 0.4039], ["O", "8c", 0.0507, 0.3512, 0.3589], ["O", "8c", 0.0848, 0.0453, 0.167], ["O", "8c", 0.1584, 0.2674, 0.7782], ["I", "4a", 0.7477, 0, 0]], "relaxed_in": "r²SCAN+rVV10", "before_relaxation": {"source": "a measured one from the Crystallography Open Database", "space_group": "C222_1", "cell": {"a": 6.948, "b": 11.454, "c": 15.305}, "sites": [["Na", "4b", 0, 0.2144, 0.25], ["H", "8c", 0.0005, 0.0356, 0.1279], ["H", "8c", 0.0156, 0.1872, 0.6347], ["H", "8c", 0.0196, 0.3876, 0.1107], ["H", "8c", 0.0416, 0.3821, 0.7024], ["H", "8c", 0.2024, 0.0542, 0.7441], ["H", "8c", 0.2332, 0.2681, 0.4395], ["H", "8c", 0.2441, 0.0952, 0.9415], ["C", "4b", 0, 0.6677, 0.25], ["C", "8c", 0.087, 0.0595, 0.7807], ["C", "8c", 0.107, 0.17, 0.8364], ["C", "8c", 0.2346, 0.338, 0.4037], ["O", "8c", 0.0555, 0.3501, 0.3589], ["O", "8c", 0.0813, 0.0436, 0.1664], ["O", "8c", 0.1564, 0.2634, 0.7781], ["I", "4a", 0.7413, 0, 0]]}}, "values": {"formation_energy_eV_per_atom": -0.588, "energy_above_hull_meV_per_atom": 199, "cohesive_energy_eV_per_atom": 4.26, "band_gap_eV": 5.41, "gap_is_direct": true, "least_direct_gap_eV": 5.41, "density_g_per_cm3": 1.94, "volume_Å3_per_atom": 10.17, "magnetic_order": "none", "formation_energy_with_spin_orbit_eV_per_atom": -0.587, "band_gap_with_spin_orbit_eV": 5.24, "least_direct_gap_with_spin_orbit_eV": 5.26, "covalent_groups_of_non_metals_per_formula_unit": {"C7H14O6": 1}, "dimensions_of_bonding": 2, "is_polar": false, "nearest_neighbours_Å": {"H–O": 0.97, "H–C": 1.09, "C–O": 1.41, "Na–O": 2.3, "H–I": 2.44}, "neighbours": {"Na": "6 O (2 at 2.30, 2 at 2.36 and 2 at 2.39 Å)", "H1": "1 O at 0.98 Å, facing 1 I at 2.50 Å (O–H···I 177°)", "H2, H4, H5, H6 and H7": "1 C at 1.09 to 1.10 Å", "H3": "1 O at 0.97 Å, facing 1 I at 2.44 Å (O–H···I 173°)", "C1": "2 H at 1.10 Å (112° apart) and 2 O at 1.41 Å (O–C–O 112°)", "C2 and C3": "1 H at 1.10 Å, 1 O at 1.43 to 1.44 Å and 2 C at 1.51 to 1.53 Å", "C4": "2 H at 1.09 and 1.10 Å (109° apart), 1 O at 1.43 Å and 1 C at 1.51 Å (O–C–C 108°)", "O1 and O2": "1 H at 0.97 to 0.98 Å, 1 C at 1.43 Å and 1 Na at 2.30 to 2.36 Å", "O3": "2 C at 1.41 and 1.44 Å (115° apart) and 1 Na at 2.39 Å", "I": "4 H (2 at 2.44 and 2 at 2.50 Å)"}, "lowest_mixture_of_other_formulas": [{"formula": "H2O", "space_group": "R-3", "share_of_atoms": 0.414, "formation_energy_eV_per_atom": -1.067, "structure_is_from": "the Materials Project"}, {"formula": "NaI·2H2O", "space_group": "P-1", "share_of_atoms": 0.276, "formation_energy_eV_per_atom": -1.175, "structure_is_from": "the Materials Project"}, {"formula": "C", "share_of_atoms": 0.224}, {"formula": "CH4", "space_group": "I-43m", "share_of_atoms": 0.086, "formation_energy_eV_per_atom": -0.258, "structure_is_from": "the Materials Project"}], "energy_above_that_mixture_meV_per_atom": 199}, "measured": ["Measured at 297 K: a = 6.948 Å, b = 11.454 Å and c = 15.305 Å (Xiao et al., Acta Crystallographica C, 2001; COD 2011864). The relaxed volume is 3.1% smaller. In the measured cell, the relaxed fractional coordinates put every atom but H within 0.06 Å of its measured place, and every H within 0.22 Å. A measured place of H is often rough, above all where it was found with X-rays, which hardly see H and put it too near the atom that it is bonded to."], "notes_on_the_results": {"notes": ["DFT reaches this structure both by itself and after a learned potential has taken the relaxation's first steps. No distortion of lower symmetry was looked for, except any that an order of spins or orbitals brings, so the crystal may be unstable against one.", "The strongest bonds, judged by their lengths, form layers and single I atoms, and the shortest contact between those is H–I at 2.44 Å. Between atoms other than H it is O–I at 3.41 Å.", "The formation energy is relative to bcc Na, H₂ molecules, graphite, O₂ molecules and solid I₂.", "No moments survive from a start with parallel spins.", "The band gap is direct, at Γ."]}, "run_times": {"relaxation_and_ground_state": ["The learned potential PET-MAD, first guess at the structure, which DFT may not use (58 atoms): 28 s on 4 vCPUs (AMD EPYC).", "r²SCAN+rVV10 single point, 3 runs (58 atoms, 16 k-points): from 13 s to 18 s (spin-polarised) on 16 vCPUs (AMD EPYC), summing to 48 s.", "r²SCAN+rVV10 relaxation, 4 runs (58 atoms): from 25 s (72 k-points, 2 steps) to 37 s (12 k-points, 10 steps) on 16 vCPUs (AMD EPYC), summing to 2.1 min.", "r²SCAN+rVV10 single point with band energies, 2 runs (58 atoms, 16 k-points): 16 s (bands at 4 k-points) and 24 s (bands at 34 k-points) on 16 vCPUs (AMD EPYC).", "r²SCAN+rVV10+SOC single point with band energies, 2 runs (58 atoms, 16 k-points): 42 s (with a search for the band edges over many further k-points) and 45 s (bands at 10 k-points) on 16 vCPUs (AMD EPYC).", "Together these used 82 vCPU-minutes."]}}